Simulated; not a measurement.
{"formula": "Sc4Ti3O12", "space_group": "P-1", "property": "electric field gradients and quadrupole couplings", "method": {"name": "r²SCAN", "program": "dft", "known_error": "In our tests on 74 crystals, 83 quadrupole couplings of various elements lay typically 10% from the measured ones, and within 25% four times in five, though small ones can be far off."}, "notes": ["The gradients are for atoms at rest. Vzz is the tensor's principal value of largest size. A coupling is the size of eQVzz/h, for the isotope's tabulated quadrupole moment Q (Stone, IAEA, INDC(NDS)-0833, 2021). A site's number counts its element's sites in the structure's order.", "The remaining notes are on the crystal's structure and ground state.", "In a wide-gap oxide of Ti, V, Nb, Ta, Mo or W, the gap in r²SCAN is typically 0 to 15% below the measured edge of absorption, by our tests."], "caution": "Some of these results are doubtful; see the notes after them.", "structure": {"cell": {"a": 5.874, "b": 6.027, "c": 12.067, "alpha": 99.55, "beta": 99.97, "gamma": 98.63}, "sites": [["Sc", "2i", 0.1133, 0.1363, 0.407], ["Sc", "2i", 0.1988, 0.3867, 0.683], ["Sc", "2i", 0.198, 0.3831, 0.1837], ["Sc", "2i", 0.3672, 0.6934, 0.9474], ["Ti", "2i", 0.1043, 0.1551, 0.9134], ["Ti", "2i", 0.3445, 0.6606, 0.4441], ["Ti", "2i", 0.492, 0.9877, 0.7395], ["O", "2i", 0.0694, 0.8259, 0.9634], ["O", "2i", 0.0828, 0.4086, 0.8403], ["O", "2i", 0.0824, 0.4205, 0.3406], ["O", "2i", 0.096, 0.8165, 0.4595], ["O", "2i", 0.1727, 0.0262, 0.2018], ["O", "2i", 0.1929, 0.0469, 0.6945], ["O", "2i", 0.3149, 0.4255, 0.0393], ["O", "2i", 0.3227, 0.4254, 0.5363], ["O", "2i", 0.4122, 0.0883, 0.9048], ["O", "2i", 0.4119, 0.6924, 0.2939], ["O", "2i", 0.4292, 0.6889, 0.7777], ["O", "2i", 0.4713, 0.1255, 0.4103]], "relaxed_in": "r²SCAN", "starting_structure": "a calculated one from the Materials Project"}, "values": {"sites": {"Sc1": {"Vzz_1e21_V_per_m2": 5.69, "asymmetry": 0.47, "Vzz_axis": "at 84° to its shortest bond (to O)", "isotope": "45Sc", "quadrupole_coupling_size_MHz": 30.3, "highest_NQR_line_MHz": 6.34}, "Sc2": {"Vzz_1e21_V_per_m2": 3.63, "asymmetry": 0.21, "Vzz_axis": "at 90° to its shortest bond (to O)", "isotope": "45Sc", "quadrupole_coupling_size_MHz": 19.3, "highest_NQR_line_MHz": 4.12}, "Sc3": {"Vzz_1e21_V_per_m2": -4.61, "asymmetry": 0.49, "Vzz_axis": "towards a neighbouring O", "isotope": "45Sc", "quadrupole_coupling_size_MHz": 24.5, "highest_NQR_line_MHz": 5.12}, "Sc4": {"Vzz_1e21_V_per_m2": -3.82, "asymmetry": 0.79, "Vzz_axis": "towards a neighbouring O", "isotope": "45Sc", "quadrupole_coupling_size_MHz": 20.3, "highest_NQR_line_MHz": 4.06}, "Ti1": {"Vzz_1e21_V_per_m2": 3.68, "asymmetry": 0.72, "isotope": "49Ti", "quadrupole_coupling_size_MHz": 22.0, "highest_NQR_line_MHz": 4.45}, "Ti2": {"Vzz_1e21_V_per_m2": 5.14, "asymmetry": 0.39, "isotope": "49Ti", "quadrupole_coupling_size_MHz": 30.7, "highest_NQR_line_MHz": 6.48}, "Ti3": {"Vzz_1e21_V_per_m2": -5.47, "asymmetry": 0.8, "isotope": "49Ti", "quadrupole_coupling_size_MHz": 32.7, "highest_NQR_line_MHz": 6.52}, "O1": {"Vzz_1e21_V_per_m2": 2.81, "asymmetry": 0.34, "isotope": "17O", "quadrupole_coupling_size_MHz": 1.74, "highest_NQR_line_MHz": 0.511}, "O2": {"Vzz_1e21_V_per_m2": -2.64, "asymmetry": 0.26, "isotope": "17O", "quadrupole_coupling_size_MHz": 1.63, "highest_NQR_line_MHz": 0.484}, "O3": {"Vzz_1e21_V_per_m2": -2.66, "asymmetry": 0.76, "isotope": "17O", "quadrupole_coupling_size_MHz": 1.65, "highest_NQR_line_MHz": 0.453}, "O4": {"Vzz_1e21_V_per_m2": -2.07, "asymmetry": 0.74, "isotope": "17O", "quadrupole_coupling_size_MHz": 1.28, "highest_NQR_line_MHz": 0.354}, "O5": {"Vzz_1e21_V_per_m2": 2.1, "asymmetry": 0.93, "isotope": "17O", "quadrupole_coupling_size_MHz": 1.3, "highest_NQR_line_MHz": 0.347}, "O6": {"Vzz_1e21_V_per_m2": -1.27, "asymmetry": 0.39, "isotope": "17O", "quadrupole_coupling_size_MHz": 0.787, "highest_NQR_line_MHz": 0.23}, "O7": {"Vzz_1e21_V_per_m2": 2.83, "asymmetry": 0.7, "isotope": "17O", "quadrupole_coupling_size_MHz": 1.75, "highest_NQR_line_MHz": 0.487}, "O8": {"Vzz_1e21_V_per_m2": 2.7, "asymmetry": 0.69, "isotope": "17O", "quadrupole_coupling_size_MHz": 1.67, "highest_NQR_line_MHz": 0.465}, "O9": {"Vzz_1e21_V_per_m2": 2.79, "asymmetry": 0.32, "isotope": "17O", "quadrupole_coupling_size_MHz": 1.72, "highest_NQR_line_MHz": 0.507}, "O10": {"Vzz_1e21_V_per_m2": 3.07, "asymmetry": 0.36, "isotope": "17O", "quadrupole_coupling_size_MHz": 1.9, "highest_NQR_line_MHz": 0.556}, "O11": {"Vzz_1e21_V_per_m2": -1.24, "asymmetry": 0.51, "isotope": "17O", "quadrupole_coupling_size_MHz": 0.769, "highest_NQR_line_MHz": 0.22}, "O12": {"Vzz_1e21_V_per_m2": -2.41, "asymmetry": 0.97, "isotope": "17O", "quadrupole_coupling_size_MHz": 1.49, "highest_NQR_line_MHz": 0.397}}}, "ground_state": {"method": "r²SCAN", "program": "dft", "energy_above_hull_meV_per_atom": 11, "magnetic_order": "none"}, "notes_on_the_results": {"notes": ["Where the asymmetry is near 1, Vzz's sign and axis say little."]}, "run_times": {"this_property": ["r²SCAN single point with electric field gradients (38 atoms, 108 k-points): 28 s on 16 vCPUs (AMD EPYC)."]}}